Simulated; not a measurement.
{"formula": "MoNiIr2", "space_group": "I4/mmm", "property": "plasma frequency and Fermi velocity", "method": {"name": "r²SCAN", "program": "The DFT code and BoltzTraP2 26.3.1", "known_error": "In our tests on 28 metals, its plasma frequencies missed the measured ones by 13% in the median and were mostly too high, most of all in the magnets Fe and FeSn, at 1.7 and 2.6 times the measured."}, "notes": ["BoltzTraP2 interpolated the bands from 851 irreducible k-points. The sums over the Fermi surface are at 300 K, without spin–orbit coupling. The plasma frequency is Drude's, unscreened. All electrons are taken to have one mean free path λ, which isn't calculated. Correlations that make electrons heavier are left out.", "These are the figures of the magnetic order that is given, and can change much with that order."], "caution": "The crystal's structure or ground state is in some doubt; see the notes after the results.", "values": {"plasma_frequency_eV": 5.39, "rms_fermi_velocity_1e5_m_per_s": 4.15, "resistivity_times_mean_free_path_1e-16_ohm_m2": 7.96, "lowest_plasma_frequency_eV": 5.37, "highest_plasma_frequency_eV": 5.39, "resistivity_times_mean_free_path_along_best_axis_1e-16_ohm_m2": 7.32, "resistivity_times_mean_free_path_along_worst_axis_1e-16_ohm_m2": 8.32, "spin_polarisation_of_current_percent": 2}, "structure": {"cell": {"a": 3.839, "c": 7.406}, "sites": [["Mo", "2a", 0, 0, 0], ["Ni", "2b", 0, 0, 0.5], ["Ir", "4d", 0, 0.5, 0.25]], "relaxed_in": "r²SCAN", "starting_structure": "a calculated one from the Alexandria database"}, "ground_state": {"method": "r²SCAN", "program": "dft", "energy_above_hull_meV_per_atom": 50, "magnetic_order": "ferromagnetic", "kind_of_order_is_decided_in_this_method": false}, "notes_on_the_results": {"notes": ["The plasma frequency is 5.39 eV in the ab plane and 5.37 along c, with a root mean square of 5.39.", "The resistivity times λ is 8.32 × 10⁻¹⁶ Ω m² in the ab plane and 7.32 along c, with a harmonic mean of 7.96.", "The mean plasma frequency is 3.84 eV for the majority spin and 3.77 eV for the minority spin, which add in squares. In these sums the two spins have 0.42 and 0.46 states per eV and atom, with root-mean-square velocities of 4.29 and 4.01 × 10⁵ m/s. With one relaxation time, the current's spin polarisation is 2%, in favour of the majority spin.", "The remaining notes are on the crystal's structure and ground state.", "The magnetic order is undecided, since the lowest states are too close to rank with confidence. DFT often gives a metal weak moments that the real one lacks, so this one's may not be real.", "The moments vanish in a run with spin–orbit coupling, so the magnetic order that is given may exist only without it."]}, "run_times": {"this_property": ["r²SCAN single point with band energies, 5 runs (4 atoms, 3,888 k-points, spin-polarised): from 14 s (bands at 163 k-points) to 30 s (bands at 320 k-points) on 16 vCPUs (Intel Xeon), summing to 1.8 min.", "BoltzTraP2, band interpolation and Boltzmann transport, 3 runs (4 atoms, 11 bands): from 18 s (163 irreducible k-points) to 19 s (851 irreducible k-points) on 4 vCPUs (Intel Xeon), summing to 55 s.", "Together these used 33 vCPU-minutes."]}}